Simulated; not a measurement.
{"formula": "NbCo2", "space_group": "Fd-3m", "property": "vacancy", "of": {"defect": "Nb vacancy", "charge": 0}, "method": {"name": "r²SCAN supercell, relaxed in a fixed cell", "program": "dft", "known_error": "In 25 pure metals the vacancy's energy was 0.3 eV from the measured one on average and up to 1.1 eV off; no alloy or metallic compound was checked, and of magnetic compounds only two oxides, whose O vacancies were 0.3 and 0.9 eV too high."}, "notes": ["It is in a ferromagnetic supercell of 48 atoms that repeats every 9.6 Å.", "In the compound the chemical potential of Nb is at most its element's, and wherever it is lower, the vacancy costs less by as much.", "The remaining notes are on the crystal's structure and ground state.", "r²SCAN puts the magnetic metals Cr, Fe and Co too low in energy beside many of their compounds, so one that has been made can seem unstable, most of all where that element is among its competing phases.", "r²SCAN can give a metal moments that are too large, or that the real one lacks, and can choose the wrong order."], "values": {"formation_energy_with_its_atom_put_in_its_element_eV": 2.59, "the_same_with_no_atom_moved_eV": 2.87, "element_as": "bcc Nb (space group Im-3m)", "change_of_net_moment_muB": -0.5}, "structure": {"origin_choice": 2, "cell": {"a": 6.778}, "sites": [["Nb", "8a", 0.125, 0.125, 0.125], ["Co", "16d", 0.5, 0.5, 0.5]], "relaxed_in": "r²SCAN", "starting_structure": "a measured one from the Crystallography Open Database"}, "ground_state": {"method": "r²SCAN", "program": "dft", "energy_above_hull_meV_per_atom": 15, "magnetic_order": "ferromagnetic"}, "notes_on_the_results": {"notes": ["Relaxing moves the nearest atoms: 12 Co by 0.02 Å inwards on average; 4 Nb by 0.15 Å inwards on average.", "A learned potential (PET-OMat) gave DFT its first guess, and found no other low minimum by pushing the atoms around this vacancy."]}, "run_times": {"this_property": ["The learned potential PET-OMat, relaxations of a supercell with a vacancy (47 atoms, 1 defect position): 25 s on 16 vCPUs (AMD EPYC).", "r²SCAN relaxation in a fixed cell, 2 runs (3×3×3 k-mesh, spin-polarised): 47 s (48 atoms, 4 steps) and 65 s (47 atoms, 6 steps) on 16 vCPUs (AMD EPYC).", "r²SCAN single point, 2 runs (6 atoms, spin-polarised): 8 s (6×6×6 k-mesh) and 17 s (12×12×12 k-mesh) on 4 vCPUs (AMD EPYC).", "r²SCAN single point, 2 runs (47 atoms, spin-polarised): 29 s (3×3×3 k-mesh) and 1.7 min (6×6×6 k-mesh) on 16 vCPUs (AMD EPYC).", "Together these used 73 vCPU-minutes.", "Its runs, timed or not, include those on the perfect crystal, but not any shared ones behind its element's energy."]}}